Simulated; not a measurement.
{"formula": "PbBrF", "space_group": "P4/nmm", "property": "the elastic constants, and the bulk, shear and Young's moduli", "method": {"name": "small strains, starting from the crystal as relaxed in vdW-DF2", "program": "VASP 6.6.1", "run_in": "vdW-DF2", "as_run": ["VASP strained the relaxed crystal, in vdW-DF2."], "by_quantity": ["bulk modulus: vdW-DF2, Hill's mean"], "in_general": "The cell is strained slightly along each independent direction, its atoms are relaxed, and the elastic constants are read from the stresses, in the ground state's own method and magnetic order. The moduli are Hill's means for a dense polycrystal at 0 K. They say how a perfect crystal gives at first, and nothing of when it yields or breaks. Our DFT code, VASP or ABINIT gives the forces and stresses, and our own scripts fit the constants to them. Outside our DFT code they also relax the atoms, and they correct VASP's stress for its cutoff."}, "notes": ["VASP strained the relaxed crystal, in vdW-DF2."], "values": {"bulk_modulus_in_GPa": 33, "shear_modulus_in_GPa": 13, "Young's_modulus_in_GPa": 36}, "structure": {"origin_choice": 2, "cell": {"a": 4.3, "c": 8.031}, "sites": [["Pb", "2c", 0.25, 0.25, 0.1875], ["Br", "2c", 0.25, 0.25, 0.6513], ["F", "2a", 0.75, 0.25, 0]], "relaxed_in": "vdW-DF2", "starting_structure": "a measured one from the Crystallography Open Database"}, "notes_on_the_results": {"notes": ["Elastic constants in GPa (atoms relaxed under strains of about 1%, x along a and y in the plane of a and b): C₁₁ = 66.4, C₁₂ = 32.5, C₁₃ = 28.5, C₃₃ = 28.7, C₄₄ = 14.6, C₆₆ = 22.4.", "A polycrystal, by Hill's mean: bulk modulus 33.3 GPa, shear modulus 13.4 GPa, Young's modulus 35.5 GPa, Poisson's ratio 0.32."]}, "run_times": {"this_calculation": ["The learned potential PET-OMat, finite-difference Hessian to precondition DFT's relaxation, 5 runs (6 atoms): 11 to 13 s each on 4 vCPUs (AMD EPYC), summing to 60 s.", "VASP, vdW-DF2 relaxation in a fixed cell for the elastic constants, 5 runs (6 atoms, 128 k-points): from 83 s (2 steps) to 2.9 min (5 steps) on 16 vCPUs, summing to 11 min.", "Together these used 2.9 vCPU-hours."]}}